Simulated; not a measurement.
{"formula": "Sc2W4Ga3C3", "space_group": "C2/c", "property": "orbital make-up of the electronic states", "method": {"name": "r²SCAN, with Löwdin's projections of the states", "program": "our DFT code", "known_error": "In our tests on 61 crystals, our DFT code and VASP agreed within 0.05 eV on a centre and 1 point on a share nine times in ten, but another choice of orbitals often changes a share by 10 to 60% of itself, and typically moves a centre by 0.1 eV, or by 0.3 for an early metal's d and 0.7 for a metal's p."}, "notes": ["Our DFT code projects the states on free atoms' orbitals, made orthogonal by Löwdin's method, and our own script averages over energy, so counts and shares are approximate.", "A shell's centre is the mean energy of the middle 80% of its filled states, over all its element's atoms, and its marks are the means around their 10% and 90% points. Its count includes its share of the bonds, so a formally empty shell has one too.", "Energies are from the Fermi level, and states are counted down to −17 eV. A shell may have gaps between its marks, so its centre is a mean and needn't be a level. Weight in a distant band can pull a mark far out, and the centre too.", "Densities of states are of both spins, and are converged to about 5%, except beside narrow peaks and in dips. Those at the Fermi level are averaged over about 0.1 eV, so beside a steep edge they take in its tail.", "The rest of the states lies in shells that aren't named, such as most elements' outer s, or in no orbital, as between the atoms. Most metals' empty p shells aren't projected on, so their neighbours' counts and shares take in part of that weight.", "The d shell of Sc is wide enough to take in part of the neighbours' states, so its weight in the filled states and at the Fermi level can be too high.", "These states are calculated without spin–orbit coupling, which would split W 5d."], "structure": {"cell": {"a": 9.334, "b": 5.409, "c": 13.701, "beta": 103.85}, "sites": [["Sc", "8f", 0.0414, 0.0807, 0.8898], ["W", "8f", 0.1111, 0.4069, 0.08], ["W", "8f", 0.227, 0.4217, 0.4201], ["Ga", "4e", 0, 0.4645, 0.25], ["Ga", "8f", 0.226, 0.1393, 0.2516], ["C", "4c", 0.25, 0.25, 0], ["C", "8f", 0.0832, 0.2494, 0.4998]], "relaxed_in": "r²SCAN", "starting_structure": "a calculated one from the Open Quantum Materials Database"}, "values": {"filled_shells": {"Sc 3d": {"electrons_per_atom": 1.9, "centre_eV": -2.74, "lower_mark_eV": -8.0, "upper_mark_eV": -0.4}, "W 5d": {"electrons_per_atom": 4.9, "centre_eV": -3.8, "lower_mark_eV": -8.5, "upper_mark_eV": -0.7}, "Ga 4s": {"electrons_per_atom": 1.1, "centre_eV": -7.3, "lower_mark_eV": -10.0, "upper_mark_eV": -3.4}, "Ga 4p": {"electrons_per_atom": 2.4, "centre_eV": -3.8, "lower_mark_eV": -8.4, "upper_mark_eV": -1.2}, "C 2p": {"electrons_per_atom": 3.2, "centre_eV": -5.3, "lower_mark_eV": -7.0, "upper_mark_eV": -2.9}}, "states_at_the_fermi_level_per_eV_per_atom": 0.42, "mean_states_per_eV_per_atom_in_ranges_from_the_fermi_level": {"−1.5 to 0 eV": 0.38, "−0.3 to 0 eV": 0.39, "0 to 0.3 eV": 0.46, "0 to 1.5 eV": 0.45}, "shares_at_the_fermi_level_percent": {"W 5d": 62, "Sc 3d": 17, "Ga 4p": 10, "C 2p": 5, "Ga 4s": 2, "the rest": 5}, "states_at_the_fermi_level_per_eV_per_atom_of_its_element": {"Sc 3d": 0.42, "W 5d": 0.77, "Ga 4s": 0.028, "Ga 4p": 0.16, "C 2p": 0.086}}, "ground_state": {"method": "r²SCAN", "program": "our DFT code", "energy_above_hull_meV_per_atom": 28, "magnetic_order": "none"}, "notes_on_the_results": {"notes": ["Within 1.5 eV of the Fermi level the density of states, per eV and atom and averaged over about 0.1 eV, is highest (0.54) at −0.65 eV. Within 1.5 eV of the Fermi level it is lowest (0.20) at −1.05 eV."]}, "run_times": {"this_property": ["Our DFT code, r²SCAN single point with density of states (24 atoms, 8×8×8 k-mesh, 15×15×15 k-mesh for the density of states): 8.5 min on 16 vCPUs (Intel Xeon)."]}}